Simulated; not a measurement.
{"formula": "Sr4YTi3O12", "space_group": "Im-3m", "property": "magnetic ground state among collinear orders", "method": {"name": "r²SCAN", "program": "dft", "known_error": "On oxides and halides that come out as metals without a U in our tests, it told rightly whether a magnet has a net moment or is an antiferromagnet in 25 of 44, and gave moments to 32 of 38 that have no magnetic order. Its competing phases and elements may have used any of our builds. Put on one zero, their energies agreed within 0.13 meV per atom in nine of ten, but about one magnetic run in fifty ended in another state."}, "notes": ["The moments are spins alone, and a site's is that within a sphere whose radius is about 0.4 of its atom's shortest bond.", "A label such as O1 counts that element's sites, in the structure's order.", "Without a U, r²SCAN can turn an insulating oxide or halide with moments into a metal.", "r²SCAN can give a metal moments that are too large, or that the real one lacks, and can choose the wrong order."], "caution": "Some of these results are doubtful; see the notes after them.", "values": {"magnetic_order": "ferromagnetic", "kind_of_order_is_decided_in_this_method": false, "net_moment_μB_per_formula_unit": 1.0, "magnetisation_T": 0.045, "site_moments_μB": {"O1": 0.12, "O2": 0.06}, "spin_polarisation_at_fermi_level_percent": -81, "whole_band_gap_of_the_insulating_spin_eV": 3.06, "list_of_orders": [{"order": "parallel spins", "energy_meV_per_magnetic_atom": -2.3}, {"order": "no moments", "energy_meV_per_magnetic_atom": 0}]}, "structure": {"cell": {"a": 8.044}, "sites": [["Sr", "8c", 0.25, 0.25, 0.25], ["Y", "2a", 0, 0, 0], ["Ti", "6b", 0, 0.5, 0.5], ["O", "12d", 0.25, 0, 0.5], ["O", "12e", 0.2674, 0, 0]], "relaxed_in": "r²SCAN", "starting_structure": "a calculated one from the Alexandria database"}, "ground_state": {"method": "r²SCAN", "program": "dft", "energy_above_hull_meV_per_atom": 99}, "notes_on_the_results": {"notes": ["By their coarse meshes of k-points, the list's energies can be several meV off.", "The polarisation is averaged over about 0.1 eV, and is negative since it favours the minority spin.", "The magnetic order is undecided, since the lowest states are too close to rank with confidence. One of them has no moments, and the values are for another.", "No state is clearly lower than this one, of those found from five collinear starts. The list's distances and energies, per O, are from rougher runs with fewer k-points, on the structure relaxed from parallel spins. With the full k-points, and relaxed only where that promised a gain, the best other state lies 1.5 meV per O higher. One rougher run, whose opposed spins are slight within the atomic spheres, ended 0.9 meV per O above parallel spins, and isn't counted among the other states.", "The ground state's Fermi level lies about 0.2 eV below a gap of about 2.7 eV, with 1 hole between them for every 20 atoms. A functional without exact exchange, or a high symmetry, can spread out a carrier that the real crystal traps. It is a half-metal, with its gap in the majority spin. The polarisation's average reaches an edge of that gap, so the polarisation isn't a half-metal's 100% in the other spin, and the crystal may only be near one."]}}